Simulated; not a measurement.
{"film": "amorphous In–Ga–Zn oxide (In:Ga:Zn = 5:1:3)", "defect": "an oxygen vacancy", "method": "Plane-wave PAW DFT in VASP 6.6.1, with the potentials In_d, Ga_d_GW, Zn, O and H, at 450 eV, in a periodic amorphous cell of about 72 metal atoms, made self-consistent at the one k-point (¼, ¼, ¼). Each run begins with a rough one in PBEsol, which in a charged cell gives a BRMIX warning, as it starts from neutral atoms. Every run is a single point at a structure that r²SCAN relaxed in our DFT code, in a cell that a learned potential had quenched. A defect's structure is a minimum from a search about one site. It needn't be the lowest there, nor its charge the stable one. The cell has one defect for about 100 O, and a uniform background cancels any charge. Its O are matched to the perfect film's by the least movement, which also names any vacant site, and a distance from the defect is from the nearest of that site and its H. r²SCAN and LAK are meta-GGAs, and HSE06 is a screened hybrid. A shift is a core electron's binding energy, as XPS sees it, less its element's mean in the perfect cell. An initial-state shift has no hole, and is that of the depth of r²SCAN's 1s level, for the metals too. A shift with the hole comes from the cost in total energy of taking an electron from one atom's O 1s, In 3d, Ga 2p or Zn 2p shell and out of the cell, while the valence electrons relax, without spin, and the atoms and the other core electrons are held. That cost less the 1s level's depth is set against its mean over eight O, or two atoms of that metal, drawn at random from the perfect cell, and the difference is added to the initial-state shift. A defect's cell is aligned with the perfect one on the levels of the half of the atoms that lie furthest from the defect. The atoms described are any hydroxyl's O, the nearest metal to any H on metal and, where electrons are trapped, the nearby metal or pair of metals whose spheres gain most s electrons in r²SCAN. Beside an H, those must also match the metals that hold the electrons in our DFT code. If that leaves no O or no metal, the most changed one is added, which is that within 4 Å whose 1s level the defect moves most, up or down. In, Ga and Zn count as bonded to O within 2.65, 2.35 and 2.5 Å, and to H within 2.45, 2.2 and 2.25, and H to O within 1.3.", "film's_making": "The film is modelled by 6 cubic, periodic and stoichiometric cells of 168 atoms, with no surface and no hydrogen of their own. A learned potential cooled each from a melt, at 10 K/ps from 1,900 to 700 K, at no pressure. 2 more of this film's cells were dropped for beginning to crystallise. r²SCAN relaxed the cells to zero pressure, though a cube keeps a shear stress of about 1 GPa, and aged them: it put a vacancy (neutral, and +2) or a proton at each O, or a hydride beside each metal atom, relaxed, undid that and relaxed again, and kept any form that was over 0.04 eV lower with no O–O or metal–metal bond. A wider search can still find lower ones. A sputtered or ALD film isn't made so, and its structure may differ.", "known_errors": "An initial-state shift can have the wrong sign beside a defect: in our first 450 or so defects, r²SCAN's hole added 0.4 to 1.0 eV at a hydroxyl, and took 0.3 to 1.0 eV from a metal with trapped electrons, 0.2 ± 0.1 from a hydride's metal and 0.1 ± 0.2 from an O beside a vacancy. Beside a charged defect that was alone, with no free carriers, the shifts would be roughly 0.2 eV higher for each positive charge and lower for each negative one, which can be 100% of them, and that isn't added. The few drawn atoms leave the zero of the shifts with a hole unsure by about 0.04 eV, or 8% of a shift of 0.5 eV. In five defects' cells, a cutoff of 600 eV or four k-points moved r²SCAN's shifts by at most 0.01 eV, or 2% of their mean size. Between gases, such shifts were within about 5% of those of PySCF with all electrons, though each metal had only two or three gases. No larger cell was tried, and no second code has repeated a film.", "lab_check": "Against hydroxyls' measured O 1s shifts in eight crystalline hydroxides and oxyhydroxides, r²SCAN's were 14% (0.16 eV) off on average, mostly too small, which passes our bar of 25%. LAK's and HSE06's were 12% off. In amorphous InGaZnO₄, ZnGa₂O₄ and ZnAl₂O₄, seven separations of O 1s from a metal's line, less the same in that metal's own oxide, were 92% (0.23 eV) off in r²SCAN, which misses that bar, though the sources themselves scatter by 0.1 to 0.3 eV. The shifts of metal–metal bonds in GaSe and InSe had the right sign and were 33% too small, but are too few for a test. No shift at a vacancy or a hydride was checked.", "series": "XPS shifts: oxygen vacancies in amorphous In–Ga–Zn oxide (In:Ga:Zn = 5:1:3)", "cell": {"name": "cell 1, site 110", "atoms_with_no_defect": "In40 Ga8 Zn24 O96", "side_Å": 12.89, "film's_density_g/cm³": 6.31}, "charge": "+2", "metals_about_the_vacant_site_in_the_perfect_film": "In4", "atoms_within_4_Å_of_the_defect_or_described_below,_by_their_numbers_in_this_cell,_xyz_in_Å": "the vacant site: 0.00 0.00 0.00; In 22: 0.44 1.25 1.70; O 85: -0.48 -0.66 2.07; O 81: -2.10 -0.05 -1.06; In 2: -1.98 -1.09 0.69; In 33: -0.63 1.29 -1.91; O 148: -0.51 2.35 -0.04; In 7: 2.05 -1.01 -0.86; O 78: 2.28 0.57 0.71; O 95: 0.95 -2.41 0.21; O 161: 1.39 0.53 -2.17; O 111: -0.44 -2.18 -2.30; Zn 52: -0.41 -3.50 -0.75; O 157: -1.30 2.15 2.64; O 121: -2.46 -2.97 0.06; In 27: 0.80 -1.82 3.34; O 75: 1.74 3.03 1.79; In 16: -2.21 -1.23 -3.01; Zn 68: 3.12 2.35 0.56", "atoms": [{"line": "O 1s of atom 148", "is": "the most changed O within 4 Å", "neighbours_(and_how_many_O_each_metal_has)": "Zn at 2.05 Å (4 O), In at 2.15 Å (6 O), In at 2.21 Å (5 O), In at 2.27 Å (6 O)", "from_the_defect_Å": 2.4, "in_the_perfect_film": "Zn at 1.97 Å (4 O), In at 2.11 Å (5 O), In at 2.16 Å (6 O), In at 2.52 Å (6 O)", "moved_from_there_Å": 0.36, "initial-state_shift_in_r²SCAN_eV": 0.42, "of_which_the_change_from_the_perfect_film_eV": 0.72, "shift_with_the_hole_eV": {"r²SCAN": 0.3, "LAK": 0.32, "HSE06": 0.31}}, {"line": "In 3d of atom 2", "is": "the most changed metal within 4 Å", "neighbours": "O at 2.04, 2.04, 2.08 and 2.08 Å; nearest metal Zn at 3.22 Å", "from_the_defect_Å": 2.37, "in_the_perfect_film": "O at 2.07, 2.11, 2.12, 2.15 and 2.17 Å; nearest metal Zn at 3.16 Å", "moved_from_there_Å": 0.24, "initial-state_shift_in_r²SCAN_eV": 0.26, "of_which_the_change_from_the_perfect_film_eV": 0.5, "shift_with_the_hole_eV": {"r²SCAN": 0.24, "LAK": 0.22, "HSE06": 0.27}}], "other_atoms_within_4_Å": {"columns": "the atom (and its neighbours), its distance from the defect in Å, its initial-state shift in r²SCAN, and the change in that from the perfect film, in eV", "rows": ["In 22 (6 O) 2.16 0.30 0.03", "O 85 (In3) 2.22 0.19 0.59", "O 81 (In3Zn) 2.36 0.33 0.64", "In 33 (6 O) 2.38 0.00 0.16", "In 7 (5 O, was 6 O) 2.44 0.15 0.22", "O 78 (In3Zn) 2.46 0.23 0.44", "O 95 (In2Zn) 2.60 -0.51 0.34", "O 161 (In2Ga) 2.63 0.22 0.42", "O 111 (In2Zn) 3.20 -0.58 0.15", "Zn 52 (5 O, was 6 O) 3.60 -0.29 0.12", "O 157 (In4) 3.65 0.05 -0.03", "O 121 (In2GaZn) 3.86 0.27 0.19", "In 27 (5 O) 3.89 0.25 0.20", "O 75 (InZn3) 3.93 0.35 0.14", "In 16 (6 O) 3.93 -0.49 0.11", "Zn 68 (4 O) 3.95 0.28 0.30"]}, "initial-state_shifts_in_r²SCAN_of_the_cell's_95_O": {"mean_change_from_the_perfect_film_of_the_10_within_4_Å_eV": 0.36, "greatest_eV": {"here": 1.09, "at_the_same_sites_in_the_perfect_film": 1.18}, "number_over_+0.8_eV": {"here": 2, "at_the_same_sites_in_the_perfect_film": 2}}, "rough_addition_to_the_shifts_beside_the_defect_if_it_were_alone,_with_no_background_or_free_carriers,_as_a_point_charge_in_the_film's_calculated_static_permittivity_eV": 0.36, "mean_seconds_for_one_hole_on_16_vCPUs,_with_the_last_two_starting_from_r²SCAN's_orbitals": {"the start in PBEsol": 247, "r²SCAN": 482, "LAK": 591, "HSE06": 2982}, "run_times": ["r²SCAN ground state, with core levels and field gradients, in VASP, 2 runs (167 to 168 atoms): 720 to 883 s each on 16 vCPUs (AMD EPYC, Intel Xeon).", "single points with a core hole in r²SCAN, then LAK, then HSE06, in VASP, 2 runs (167 atoms): 3,735 to 4,874 s each on 16 vCPUs (AMD EPYC).", "LAK ground state, with core levels and field gradients, in VASP (167 atoms): 1,042 s on 16 vCPUs (AMD EPYC).", "HSE06 ground state, with core levels and field gradients, in VASP (167 atoms): 2,038 s on 16 vCPUs (AMD EPYC)."]}